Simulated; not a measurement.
{"formula": "SbSeS5", "space_group": "P1", "property": "large polarons", "method": {"name": "r²SCAN+rVV10, by Fröhlich's model and Feynman's solution of it, from the band masses, the Born charges and the vibrations at Γ, with the response to a field in r²SCAN", "program": "dft", "known_error": "In our tests on six simple semiconductors and halides, the electrons' coupling lay within 20% of the value that follows from measurements in five (listed by Devreese, arXiv:cond-mat/0004497) and was half of it in CuCl (whose measured phonon we took from memory), and holes, edges of d or f bands and compounds of Pb, Bi or Po weren't tested."}, "notes": ["Spin–orbit coupling is left out. Where an edge is made of the levels of Sb or Se, other than s levels, it can change that carrier's mass severalfold, and the other values change with the mass.", "Masses are in electron masses, at the polar phonons' energy from each band edge, and α is the Fröhlich coupling. The model leaves out short-range forces, which can trap a carrier whatever its α.", "Here k is in the reciprocal vectors of the cell that is given.", "The remaining notes are on the crystal's structure and ground state.", "The gap in r²SCAN+rVV10 is typically 20 to 30% too narrow, by our tests."], "caution": "Some of these results are doubtful; see the notes after them.", "structure": {"cell": {"a": 6.346, "b": 7.174, "c": 9.685, "alpha": 68.86, "beta": 75.93, "gamma": 78.93}, "sites": [["Sb", "1a", 0, 0, 0], ["Sb", "1a", 0.3281, 1.0603, 0.282], ["Se", "1a", 0.1411, 0.1868, 0.5939], ["Se", "1a", 0.8353, 0.6874, 0.5492], ["S", "1a", -0.0565, -0.0406, 0.7675], ["S", "1a", 0.3806, 0.0939, -0.1107], ["S", "1a", 0.5125, 0.9137, 0.0753], ["S", "1a", 0.3535, 0.7039, 0.4556], ["S", "1a", 0.5756, 0.4494, 0.2105], ["S", "1a", 0.4749, 0.6906, 0.6359], ["S", "1a", 0.5967, 0.447, -0.0062], ["S", "1a", 0.6552, 1.1477, 0.3288], ["S", "1a", 0.9225, 0.3727, -0.0781], ["S", "1a", 0.9187, 0.4301, 0.4647]], "relaxed_in": "r²SCAN+rVV10", "starting_structure": "a calculated one from the Alexandria database"}, "values": {"electron_frohlich_coupling": null, "electron_polaron_binding_meV": null, "electron_polaron_mass_m_e": null, "hole_frohlich_coupling": null, "hole_polaron_binding_meV": null, "hole_polaron_mass_m_e": null, "mean_longitudinal_polar_phonon_meV": null}, "ground_state": {"method": "r²SCAN+rVV10", "program": "dft", "energy_above_hull_meV_per_atom": 106, "magnetic_order": "none"}, "notes_on_the_results": {"notes": ["A polar vibration is so soft that the coupling depends on small errors in the forces. The lowest polar one lies at 27 cm⁻¹, and its kinetic energy is 51% S, 33% Se and 16% Sb. Adding (2.5 meV)² to the square of each vibration's energy changes the coupling by more than our limit of 8%.", "ε∞ is 5.77 and ε₀ is 7.52, and 1/ε∞ − 1/ε₀, as a mean over directions, is 0.0396. The longitudinal polar modes that screen most lie between 5 and 40 meV. One mean stands for them only roughly. Of all this, only ε∞ counts as a value.", "Electrons, at the zone-boundary point k = (0.5, 0.5, 0.5): the conductivity mass is 0.75, and α uses ⟨√m⟩² = 1.0. Summed over the polar modes, α is 1.09, and with a mean phonon of 17 meV the length √(ħ/2mω) is 14.9 Å. The polaron is bound by 19.0 meV, and its mass is 0.99. With the band's anisotropy, the coupling is taken to add to the polaron's mass as α = 1.51 would in a round band. By direction and band, the masses run from about 0.43 to 14 or more, so one mass stands for them only roughly. None of these numbers for the electrons counts as a value, since they rest on that soft vibration, and since in r²SCAN+rVV10 another valley at a point near k = (0.46, −0.18, 0.41), or a flat stretch of the band, lies within 0.05 eV of their edge, and the model leaves that out.", "Holes, at a point near k = (0.5, 0.28, 0.21): the conductivity mass is 2.0, and α uses ⟨√m⟩² = 2.3. Summed over the polar modes, α is 1.83, and with a mean phonon of 17 meV the length √(ħ/2mω) is 9.8 Å. The polaron is bound by 32.8 meV, and its mass is 3.0. By direction and band, the masses run from about 1.1 to 4.5 or more, so one mass stands for them only roughly. None of these numbers for the holes counts as a value, since they rest on that soft vibration, and since in r²SCAN+rVV10 another valley at a point near k = (0.42, −0.15, 0.19), or a flat stretch of the band, lies within 0.05 eV of their edge, and the model leaves that out.", "The remaining notes are on the crystal's structure and ground state.", "The crystal's relaxation moved far from the starting structure."]}, "run_times": {"this_property": ["r²SCAN+rVV10 finite-difference Γ-point phonons with their ground state (14 atoms, 48 k-points): 7.6 min on 16 vCPUs (AMD EPYC).", "r²SCAN DFPT permittivity and Born charges with their ground state (14 atoms, 48 k-points, further k-points of its own for the field's response): 5 s on one H100 GPU.", "r²SCAN+rVV10 single point with band energies, 6 runs (14 atoms, 24 k-points): from 8 s (bands at 15 k-points) to 41 s (bands at 393 k-points) on 16 vCPUs (AMD EPYC), summing to 1.9 min.", "r²SCAN+rVV10 single point with band energies, 2 runs (14 atoms, 24 k-points): 18 s (bands at 1 k-point) and 19 s (bands at 7 k-points) on 4 vCPUs (AMD EPYC).", "Together these used 2.6 vCPU-hours and 5 s of an H100."]}}